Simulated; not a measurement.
{"property": "migration barrier, by several methods", "host": "WS2", "host_structure": "bulk 2H", "defect": "interstitial Co", "charge": 0, "unpaired_electrons": 1, "definition": "The highest point of the lowest path that was found on which the guest can travel without end in at least one direction, counted from the defect's lowest form (a form is a relaxed local minimum), at a fixed charge and spin. As for diffusion in equilibrium, the path needn't pass through that form, though a guest that starts there has to get out of it first. The guest may take a host atom's site while that atom stays beside it (within 3.3 Å for the lowest form, unless the path has a lower one, and about 4.7 Å on the way, or 0.3 Å more in the larger cell). It leaves out the energy to form the defect, and any trapping at others. That path is r²SCAN's, for travel within the (0 0 1) plane. A rough first look in r²SCAN tried the charges +3, +2, +1 and 0, and set aside +3, for which it had no lowest form that held its carriers. This one was taken as the lowest of the rest over part of the gap. It needn't be the stable one at a given Fermi level.", "in_every_method": "The structures are r²SCAN's, in fixed supercells on the host's measured lattice (Schutte et al., 1987, doi:10.1016/0022-4596(87)90057-0), and the other methods' values are at those. A method shares the doubts of those that it builds on. There is no zero-point, thermal or spin–orbit term, and the two functionals have no added dispersion term. The number of unpaired electrons is held.", "check_against_measurements": "Only the two functionals were set against measurements of anything like this defect. The search can miss a lower form or path, which no later method would mend, and a measured barrier can include trapping or be along a harder direction.", "methods": [{"method": "r²SCAN", "program": "dft", "how": "Plane-wave PAW DFT, on the host's measured lattice (Schutte et al., 1987, doi:10.1016/0022-4596(87)90057-0), with the supercell fixed and all atoms free, but for one far atom in each layer, whose two coordinates along the layer were fixed to keep the layers in register. Forms were relaxed from many starts and joined by climbing-image elastic bands, in r²SCAN at 420 eV, in 72 sites with one mean-value k-point. The search then went on from its low forms and hops in 192 sites with one mean-value k-point. In all it took 73 relaxations and 33 bands in r²SCAN. r²SCAN's barrier is from single points on the deciding structures, at 520 eV with 2×2×2 k-points. Those runs were made earlier, and aren't among the times below.", "known_error": "It missed 10 loosely measured barriers of interstitials, most in nitrides, by 0.43 eV on average (at worst 1.15 too low).", "barrier_eV": 1.02}, {"method": "HSE06", "program": "dft", "how": "r²SCAN's value, plus the change from r²SCAN to HSE06 in self-consistent single points, in 72 sites at 520 eV with one mean-value k-point.", "known_error": "With its own structures it did about as well as r²SCAN on those.", "barrier_eV": 0.81}, {"method": "RPA+ on r²SCAN's orbitals", "program": "dft", "how": "r²SCAN's value, plus the change from r²SCAN to exact exchange with random-phase correlation and a local short-range correction, evaluated once on r²SCAN's orbitals. That is for the whole cell of 72 sites at 500 eV, without the cores' correlation, at the one k-point (½, ½, 0).", "known_error": "It wasn't checked on this sort of defect, and was no nearer than r²SCAN to other guests' measured barriers. Another k-point moved its change by up to 0.24 eV in a test with a small gap, and by 0.03 or less in four others.", "barrier_eV": 0.93, "each_run_with_its_scf": ["32.9 minutes on 32 vCPUs, with 30 GiB", "35.6 minutes on 32 vCPUs, with 30 GiB"]}, {"method": "RPA+ on HSE06's orbitals", "program": "dft", "how": "HSE06's value, plus the change from HSE06 to exact exchange with random-phase correlation and a local short-range correction, evaluated once on HSE06's orbitals. That is for the whole cell of 72 sites at 500 eV, without the cores' correlation, at the one k-point (½, ½, 0).", "known_error": "It wasn't checked on this sort of defect, and was no nearer than r²SCAN to other guests' measured barriers. Other k-points moved its change by up to 0.05 eV in five hops in Si and Ge.", "doubts": ["Some of these results are doubtful; see the notes after them."], "barrier_eV": 0.9, "each_run_with_its_scf": ["63.1 minutes on 60 vCPUs, with 44 GiB", "37.2 minutes on 60 vCPUs, with 44 GiB"], "notes_on_the_results": {"doubts": ["The program warned of gap_may_close, as given below."]}}, {"method": "CCSD(T) embedded in RPA+", "program": "dft", "how": "The value in RPA+ on HSE06's orbitals, plus the change when coupled cluster with singles, doubles and perturbative triples replaces it for 49 electrons on and around 1 Co and 4 S, in the same cell and at the same k-point. It keeps about 8 to 11 virtual natural orbitals for each occupied one, with an MP2 correction for more. The rest of the crystal stays in RPA+.", "known_error": "It wasn't checked on this sort of defect, and was no nearer than r²SCAN to other guests' measured barriers. A larger region or more virtual orbitals moved it by up to 0.03 eV in five simple closed-shell hops.", "doubts": ["Some of these results are doubtful; see the notes after them."], "barrier_eV": 1.23, "each_run_with_its_scf_and_rpa": ["133.3 minutes on 60 vCPUs, with 68 GiB", "100.7 minutes on 60 vCPUs, with 66 GiB"], "notes_on_the_results": {"doubts": ["It changes RPA+ by unusually much, and no larger region or basis confirmed that.", "The program warned of embedding_open_shell_cut, embedding_orbital_count_uncertain and gap_may_close, as given below."]}}], "warnings_in_those_runs": {"gap_may_close": "In an SCF for embedding: The band gap may be spurious or overestimated because this calculation uses exact exchange with too few k-points.", "correlation_precision": "With these settings, the correlated method runs partly below double precision.", "embedding_open_shell_cut": "Energy differences, such as spin gaps, can be wrong by several tenths of an eV.", "embedding_orbital_count_uncertain": "The ccsd_t region doesn't have a well-defined number of occupied orbitals, so its energy can jump between runs."}, "structures": {"about": "r²SCAN's places in the smaller cell, in Å, of the atoms near the change, at the minimum and then at the saddle, where like atoms are paired by nearness. The saddle needn't lie beside the minimum, so the arrows needn't show a single hop, and an atom's periodic image may be nearer to the guest than the place that is shown. A star marks CCSD(T)'s region.", "unit_cell_ang": [[3.153, 0.0, 0.0], [-1.577, 2.731, 0.0], [0.0, 0.0, 12.323]], "supercell_ang": [[0.0, 10.922, 0.0], [-9.459, 5.461, 0.0], [0.0, 0.0, 12.323]], "atoms": ["Co* 0.00 0.00 0.00 → -0.91 0.53 0.19", "S* -1.60 -0.93 -1.01 → -1.68 -1.00 -1.01", "S* 0.00 0.00 2.09 → -0.01 0.01 2.07", "S* 0.01 1.85 -1.01 → 0.03 1.96 -1.01", "S* 1.61 -0.92 -1.01 → 1.59 -0.91 -1.02", "W 0.01 0.00 -2.63 → -0.03 0.02 -2.54", "S -3.14 1.82 -1.02 → -3.14 1.82 -1.03", "S -3.14 0.00 2.04 → -3.13 0.01 2.04", "S -1.57 2.73 2.04 → -1.57 2.72 2.04"]}, "run_times": ["r²SCAN single point, in the DFT code, 2 runs (73 atoms): 16 to 18 s each on 16 vCPUs (AMD EPYC).", "HSE06 single point, in the DFT code, 2 runs (73 atoms): 205 to 247 s each on 16 vCPUs (AMD EPYC).", "RPA+ single point on r²SCAN's orbitals, in the DFT code, 2 runs (73 atoms): 1,976 to 2,140 s each on 32 vCPUs (AMD EPYC).", "RPA+ single point on HSE06's orbitals, in the DFT code, with no result, 2 runs (73 atoms): 1,485 to 1,491 s each on 32 vCPUs (AMD EPYC).", "RPA+ single point on HSE06's orbitals, in the DFT code, 2 runs (73 atoms): 2,236 to 3,786 s each on 60 vCPUs (AMD EPYC, Intel Xeon).", "CCSD(T) within RPA+ single point on HSE06's orbitals, in the DFT code, 2 runs (73 atoms): 6,042 to 8,002 s each on 60 vCPUs (Intel Xeon)."]}